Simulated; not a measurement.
{"formula": "Ca2GaMoO6", "space_group": "P2_1/c", "property": "a calculation that gave no result", "of": {"calculation": "magnetocrystalline anisotropy", "settings": {"functional": "r2SCAN", "self-consistent": false}}, "method": {"name": "magnetocrystalline anisotropy, for the crystal as relaxed in r²SCAN+U (U = 2.7 eV on Mo)", "program": "dft"}, "notes": ["The remaining notes are on the crystal's structure and ground state.", "The gap in r²SCAN+U may be too narrow, but a U on Mo or W can also open a gap in a crystal that is really a metal.", "r²SCAN+U can choose the wrong magnetic order, or give one to a crystal that really has none.", "A U can give moments to a compound with one d electron that really has none, as it does the metal SrVO₃, and VO₂, whose ions really pair."], "structure": {"cell": {"a": 5.38, "b": 5.474, "c": 9.424, "beta": 125.3}, "sites": [["Ca", "4e", 0.2562, 0.0472, 0.7467], ["Ga", "2a", 0, 0, 0], ["Mo", "2d", 0.5, 0, 0.5], ["O", "4e", 0.1617, 0.0236, 0.2466], ["O", "4e", 0.2493, 0.7101, 0.0469], ["O", "4e", 0.3453, 0.2156, 0.0412]], "relaxed_in": "r²SCAN+U (U = 2.7 eV on Mo)", "starting_structure": "a calculated one from the Alexandria database"}, "ground_state": {"method": "r²SCAN+U", "program": "dft", "energy_above_hull_meV_per_atom": 26, "magnetic_order": "ferromagnetic"}, "notes_on_the_results": {"notes": ["The anisotropy is not settled, since second variation couldn't be solved, and self-consistent runs alone aren't made for an order of so low a symmetry. The finest k-mesh has 64 points, with a smearing of 0.05 eV."]}, "run_times": {"this_calculation": ["r²SCAN single point with force-theorem magnetic anisotropy, stopped by an error (20 atoms, 54 k-points, spin-polarised): 31 s on 16 vCPUs (AMD EPYC).", "r²SCAN single point (20 atoms, 54 k-points, spin-polarised): 45 s on 4 vCPUs (AMD EPYC).", "r²SCAN single point (20 atoms, 64 k-points, spin-polarised): 18 s on 16 vCPUs (AMD EPYC).", "pymatgen, Ewald sums of magnetic dipoles: 1 s on 4 vCPUs (AMD EPYC).", "Together these used 16 vCPU-minutes."]}}